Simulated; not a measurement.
{"material": "amorphous SiO₂/largely crystalline HfO₂ with an oxide layer of 75% Dy and 25% Sc", "family": "dipole layers between amorphous silica and largely crystalline hafnia", "design": {"dopant": "Sc", "codopant": "Dy", "share": 75}, "added_cations_1e14_per_cm2": {"Dy": 5.44, "Sc": 1.81}, "method": "Learned potentials made this structure. NEP89 quenched the two films, and PET-MAD relaxed them, and then, with every mass set to 25 u, melted the middle of the stack at 5000 K, held it at 3200 K for 4.5 ps, cooled it to 1400 K in 9 ps and then to 100 K, and relaxed it. r²SCAN in our DFT code at 500 eV (PAW, Γ point, dipole correction) then relaxed it for up to 12 steps, towards 0.12 eV/Å. Atoms tagged 0 stayed where the potentials put them, and those tagged 2 moved as one body. The undoped stacks' and crystalline oxides' values were calculated beforehand in our DFT code, with the same PAW files. A threshold shift is the vacuum step of a blank, which is the same stack with a layer of HfO₂, less this stack's. The learned potential is poor for open 4f shells, so it melted Y in place of Dy, and only the DFT relaxation tells the two apart. There Dy is trivalent, with its 4f electrons held in the core, so their levels are left out of the gap.", "check_against_measurements": "This method missed its check: for six elements, differences between mean shifts were 0.32 V off, where 0.25 was allowed and predicting no change gives 0.44. That supports a large change's direction, and not its size. The other quantities are unchecked. Measured with Dy alone, in other stacks: about −0.25 V from a 1 nm cap, of which an unknown share reached the interface (Van Elshocht et al., Journal of Vacuum Science and Technology B 27, 209, 2009). Measured with Sc alone, in other stacks: −0.05 V for a whole film of its oxide, with fixed charge taken out (Adachi et al., ECS Transactions 11(4), 157, 2007).", "limits": "There is no silicon channel, gate metal or fixed charge, and the layer was put at the interface by hand. The potentials have no explicit long-range electrostatics. PET-MAD's energies favour large dipoles more than r²SCAN's do, so it probably exaggerates differences between layers. The slab's free faces can set its gap. The melt's height is fixed by an assumed volume for each oxide, which the added thickness mostly repeats.", "note": "This is one small glass. Its step scatters from glass to glass by 0.6 to 1.2 V, depending on the layer, so only the mean of many is a prediction. A state's shares are as our DFT code divides it among the atoms, and another division would give other shares.", "caution": "Some of these results are doubtful; see the notes after them.", "zero_of_the_shifts": "The blank only adds HfO₂ to HfO₂, which should shift nothing, yet its vacuum step lies 0.26 ± 0.05 V from that of the stack with no layer, for an unknown cause. So the zero of these shifts is unsure by about that much, and those from the blank were mostly more negative than the measured ones.", "threshold_shift_of_all_cells_V": {"mean": -0.432, "standard_error": 0.078, "cells": 127, "mean_from_the_stack_with_no_layer": -0.169}, "r2SCAN": {"vacuum_step_hafnia_less_silica_eV": -0.746, "slab_gap_eV": 3.719, "highest_filled_state_shares": {"O": 0.92, "Si": 0.07, "Hf": 0.0, "Dy": 0.0, "Sc": 0.0}, "lowest_empty_state_shares": {"O": 0.54, "Si": 0.09, "Hf": 0.15, "Dy": 0.11, "Sc": 0.12}, "threshold_shift_V": -0.838, "largest_force_left_eV_per_angstrom": 0.077, "dopants": {"Dy": {"effective_coordination_number": 4.99, "oxygen_bond_angstrom": 2.229, "share_of_its_oxygens_on_Si": 0.59, "share_of_its_oxygens_on_Hf": 0.52}, "Sc": {"effective_coordination_number": 4.27, "oxygen_bond_angstrom": 2.023, "share_of_its_oxygens_on_Si": 0.38, "share_of_its_oxygens_on_Hf": 0.62}}, "Si_O_Si_bridges": 41, "oxygens_on_one_Si": 15, "O_O_bonds": 0}, "structure_from_the_learned_potentials": {"cell_angstrom": [10.5, 10.5, 29.0], "elements": "O O Si O O O O Si O O O Si O O O Si O Si Si O O O O O O O Si O Si Si O O O Si O O Si O Si O Si O O O O Si O O Si O Si O O O O Si O O Si O O Si Si O O Si Si O Si Si O O O Hf O Hf O Hf Hf Hf Hf Hf O O O O O Hf O O O O O O O Hf O Hf O Hf O Hf O O Hf O Hf O Hf O O O Hf O O O O Hf O O O O O Hf O Hf Hf O O O Hf O Hf O O O O Hf O Hf O O O O O O O O Dy O Sc O O Dy Dy Sc Dy O O Dy Dy O O O", "tags": "01110110011110011111010011011001010100000110011000001100011110110000110111122212122222121112121122212221112212111122212212121121121111112222212111111111111111111111", "positions_angstrom": [[8.967, 6.445, 8.324], [9.904, 3.76, 12.862], [4.184, 5.416, 13.706], [4.773, 6.118, 12.381], [9.405, 0.626, 8.21], [7.606, 8.465, 16.248], [9.328, 4.997, 10.532], [9.169, 3.607, 6.455], [5.308, 5.463, 5.497], [7.437, 3.159, 14.932], [10.159, 7.05, 13.136], [7.433, 9.591, 15.117], [4.976, 6.866, 9.823], [7.286, 8.563, 8.088], [1.901, 3.538, 7.737], [1.474, 0.135, 13.291], [8.691, 0.183, 10.774], [2.01, 4.354, 9.118], [9.876, 0.041, 9.611], [2.743, 9.608, 9.906], [4.008, 9.13, 7.577], [3.484, 4.888, 9.358], [6.119, 5.39, 7.929], [0.86, 5.498, 8.998], [6.085, 1.125, 11.099], [8.33, 2.707, 10.951], [3.455, 10.267, 8.572], [7.471, 4.58, 12.607], [2.362, 9.067, 11.378], [6.698, 5.622, 6.377], [3.082, 10.198, 5.415], [0.698, 0.907, 10.128], [2.336, 0.606, 7.749], [7.686, 1.331, 11.444], [7.866, 4.524, 6.03], [1.448, 1.656, 12.542], [9.377, 0.523, 6.584], [7.292, 7.122, 6.022], [1.704, 3.716, 6.135], [3.676, 7.601, 5.282], [1.979, 0.696, 6.154], [2.968, 9.971, 12.657], [5.181, 8.661, 11.723], [3.804, 6.419, 7.461], [4.608, 0.813, 9.095], [1.777, 1.9, 10.922], [5.457, 3.361, 9.826], [8.884, 2.026, 6.131], [8.414, 7.812, 8.999], [9.402, 3.874, 8.04], [4.685, 5.792, 8.652], [0.396, 0.261, 6.006], [1.508, 3.406, 10.379], [3.419, 6.37, 14.756], [2.661, 4.949, 5.572], [9.754, 5.168, 8.945], [0.123, 4.007, 5.773], [3.002, 4.336, 13.233], [7.087, 4.631, 14.217], [2.822, 7.518, 11.445], [7.949, 7.591, 10.503], [7.172, 8.71, 6.454], [8.735, 4.072, 11.735], [3.417, 1.766, 10.999], [8.358, 9.813, 6.085], [4.127, 9.036, 5.96], [3.829, 6.07, 5.878], [2.122, 2.226, 5.578], [4.517, 7.279, 11.31], [4.9, 1.981, 10.165], [5.762, 9.239, 5.788], [9.809, 8.896, 9.386], [9.382, 4.292, 17.908], [7.432, 8.558, 18.245], [0.204, 1.616, 19.486], [3.854, 9.363, 22.184], [0.353, 5.482, 23.664], [2.102, 1.527, 23.287], [0.332, 8.324, 18.399], [7.35, 4.119, 22.194], [5.439, 5.508, 19.533], [2.103, 6.779, 23.292], [9.093, 5.529, 21.712], [7.355, 7.927, 23.718], [9.09, 0.279, 21.701], [0.352, 7.925, 23.714], [3.8, 9.678, 20.02], [0.352, 4.116, 22.189], [7.37, 9.566, 20.084], [2.02, 9.683, 17.95], [9.208, 9.788, 18.189], [5.605, 8.249, 21.903], [2.11, 6.99, 17.799], [2.101, 5.528, 21.708], [5.881, 10.062, 14.873], [1.046, 0.206, 16.294], [7.35, 2.674, 23.716], [7.352, 9.365, 22.184], [9.099, 3.003, 21.9], [9.215, 5.475, 19.484], [9.102, 8.249, 21.9], [0.351, 9.364, 22.185], [7.347, 0.232, 23.658], [0.42, 6.803, 19.772], [6.174, 1.645, 15.518], [0.485, 9.584, 20.055], [9.098, 1.528, 23.286], [5.601, 3.002, 21.902], [2.158, 0.492, 19.535], [5.604, 5.531, 21.71], [4.802, 4.802, 17.784], [8.153, 8.875, 13.873], [0.38, 3.065, 18.099], [5.298, 1.965, 17.206], [3.854, 0.229, 23.657], [2.104, 3.0, 21.897], [0.353, 2.672, 23.709], [8.992, 0.546, 19.688], [5.6, 0.28, 21.698], [3.853, 7.924, 23.714], [7.338, 4.792, 19.983], [2.103, 8.249, 21.9], [0.668, 5.577, 15.275], [5.604, 6.778, 23.297], [0.366, 4.265, 20.047], [3.774, 3.111, 17.949], [5.6, 1.525, 23.287], [0.083, 0.094, 14.172], [3.769, 4.236, 20.04], [0.344, 0.232, 23.657], [5.649, 0.589, 19.534], [7.89, 5.772, 14.944], [2.125, 5.701, 19.606], [8.984, 7.158, 18.258], [0.256, 8.812, 16.324], [3.925, 1.662, 19.501], [7.349, 5.482, 23.674], [9.101, 6.78, 23.296], [3.849, 2.672, 23.716], [3.852, 4.116, 22.191], [2.099, 0.277, 21.704], [1.961, 4.352, 18.023], [3.852, 5.482, 23.666], [3.8, 6.805, 19.852], [0.86, 9.464, 11.976], [5.723, 9.787, 18.022], [5.464, 4.669, 14.358], [10.39, 1.876, 16.379], [9.144, 8.531, 11.988], [7.363, 1.603, 19.417], [2.365, 5.551, 16.264], [6.048, 7.19, 18.604], [7.967, 0.567, 15.641], [5.184, 10.429, 12.828], [9.297, 1.959, 14.405], [3.089, 2.582, 14.287], [3.995, 8.3, 18.343], [4.86, 1.837, 14.036], [3.109, 3.524, 15.943], [0.933, 5.39, 13.172], [9.415, 7.195, 15.243], [7.716, 1.081, 13.02], [2.068, 1.661, 17.732], [2.328, 0.61, 14.754]]}, "structure_after_r2SCAN": {"cell_angstrom": [10.5, 10.5, 29.0], "elements": "O O Si O O O O Si O O O Si O O O Si O Si Si O O O O O O O Si O Si Si O O O Si O O Si O Si O Si O O O O Si O O Si O Si O O O O Si O O Si O O Si Si O O Si Si O Si Si O O O Hf O Hf O Hf Hf Hf Hf Hf O O O O O Hf O O O O O O O Hf O Hf O Hf O Hf O O Hf O Hf O Hf O O O Hf O O O O Hf O O O O O Hf O Hf Hf O O O Hf O Hf O O O O Hf O Hf O O O O O O O O Dy O Sc O O Dy Dy Sc Dy O O Dy Dy O O O", "tags": "01110110011110011111010011011001010100000110011000001100011110110000110111122212122222121112121122212221112212111122212212121121121111112222212111111111111111111111", "positions_angstrom": [[8.967, 6.445, 8.324], [9.864, 3.592, 12.78], [4.165, 5.257, 13.615], [4.779, 5.976, 12.312], [9.405, 0.626, 8.21], [7.581, 8.227, 16.074], [9.328, 4.946, 10.525], [9.169, 3.607, 6.455], [5.308, 5.463, 5.497], [7.395, 2.961, 14.862], [10.193, 6.884, 12.993], [7.444, 9.4, 14.994], [5.023, 6.857, 9.799], [7.286, 8.563, 8.088], [1.901, 3.538, 7.737], [1.479, 0.016, 13.207], [8.708, 0.114, 10.72], [2.005, 4.352, 9.12], [9.903, 0.002, 9.579], [2.762, 9.561, 9.865], [4.008, 9.13, 7.577], [3.462, 4.918, 9.374], [6.119, 5.39, 7.929], [0.86, 5.498, 8.998], [6.089, 1.124, 11.028], [8.335, 2.619, 10.834], [3.455, 10.267, 8.572], [7.417, 4.391, 12.54], [2.422, 8.987, 11.325], [6.698, 5.622, 6.377], [3.082, 10.198, 5.415], [0.72, 0.868, 10.103], [2.336, 0.606, 7.749], [7.692, 1.257, 11.361], [7.866, 4.524, 6.03], [1.446, 1.576, 12.509], [9.377, 0.523, 6.584], [7.292, 7.122, 6.022], [1.704, 3.716, 6.135], [3.676, 7.601, 5.282], [1.979, 0.696, 6.154], [3.014, 9.924, 12.569], [5.225, 8.546, 11.744], [3.804, 6.419, 7.461], [4.608, 0.813, 9.095], [1.782, 1.873, 10.9], [5.427, 3.38, 9.778], [8.884, 2.026, 6.131], [8.414, 7.812, 8.999], [9.402, 3.874, 8.04], [4.685, 5.792, 8.652], [0.396, 0.261, 6.006], [1.502, 3.389, 10.376], [3.38, 6.192, 14.664], [2.661, 4.949, 5.572], [9.754, 5.168, 8.945], [0.123, 4.007, 5.773], [3.001, 4.18, 13.11], [7.042, 4.432, 14.155], [2.866, 7.44, 11.389], [7.956, 7.582, 10.494], [7.172, 8.71, 6.454], [8.704, 3.96, 11.668], [3.42, 1.765, 10.985], [8.358, 9.813, 6.085], [4.127, 9.036, 5.96], [3.829, 6.07, 5.878], [2.122, 2.226, 5.578], [4.552, 7.187, 11.298], [4.897, 1.996, 10.14], [5.762, 9.239, 5.788], [9.833, 8.862, 9.332], [9.34, 3.999, 17.71], [7.374, 8.248, 18.056], [0.144, 1.298, 19.314], [3.797, 9.033, 21.984], [0.296, 5.152, 23.464], [2.045, 1.196, 23.087], [0.278, 8.028, 18.219], [7.293, 3.789, 21.994], [5.401, 5.21, 19.33], [2.046, 6.449, 23.092], [9.036, 5.199, 21.512], [7.298, 7.597, 23.519], [9.033, -0.052, 21.501], [0.295, 7.595, 23.515], [3.75, 9.356, 19.822], [0.295, 3.786, 21.989], [7.313, 9.252, 19.884], [1.969, 9.406, 17.771], [9.16, 9.483, 17.999], [5.548, 7.919, 21.703], [2.043, 6.714, 17.628], [2.044, 5.198, 21.509], [5.901, 9.886, 14.743], [0.994, -0.041, 16.161], [7.293, 2.344, 23.516], [7.295, 9.035, 21.984], [9.042, 2.673, 21.7], [9.149, 5.17, 19.275], [9.044, 7.919, 21.7], [0.294, 9.034, 21.986], [7.29, -0.098, 23.458], [0.354, 6.499, 19.587], [6.174, 1.43, 15.478], [0.432, 9.264, 19.865], [9.041, 1.198, 23.086], [5.544, 2.672, 21.703], [2.11, 0.188, 19.37], [5.547, 5.201, 21.51], [4.811, 4.47, 17.595], [8.179, 8.715, 13.749], [0.343, 2.786, 17.973], [5.249, 1.65, 17.154], [3.797, -0.101, 23.457], [2.047, 2.669, 21.697], [0.296, 2.342, 23.51], [8.93, 0.23, 19.5], [5.542, -0.051, 21.499], [3.796, 7.594, 23.514], [7.287, 4.476, 19.787], [2.046, 7.919, 21.7], [0.613, 5.327, 15.085], [5.547, 6.448, 23.097], [0.305, 3.952, 19.854], [3.716, 2.831, 17.834], [5.543, 1.195, 23.087], [0.058, -0.064, 14.034], [3.712, 3.927, 19.829], [0.287, -0.099, 23.457], [5.588, 0.285, 19.329], [7.857, 5.569, 14.862], [2.065, 5.423, 19.429], [8.932, 6.856, 18.064], [0.223, 8.556, 16.139], [3.854, 1.352, 19.371], [7.292, 5.152, 23.474], [9.044, 6.449, 23.096], [3.792, 2.341, 23.516], [3.795, 3.786, 21.991], [2.042, -0.054, 21.504], [1.909, 4.085, 17.855], [3.795, 5.151, 23.466], [3.754, 6.498, 19.654], [0.912, 9.365, 11.897], [5.67, 9.479, 17.82], [5.424, 4.497, 14.284], [10.355, 1.641, 16.246], [9.239, 8.459, 11.935], [7.309, 1.29, 19.229], [2.293, 5.29, 16.106], [5.991, 6.886, 18.412], [7.981, 0.365, 15.542], [5.248, 10.373, 12.726], [9.281, 1.812, 14.32], [3.086, 2.404, 14.144], [3.944, 7.997, 18.141], [4.87, 1.678, 14.01], [3.049, 3.298, 15.807], [0.914, 5.18, 12.995], [9.41, 6.975, 15.074], [7.697, 0.944, 12.926], [2.023, 1.397, 17.586], [2.304, 0.434, 14.672]]}, "notes_on_the_results": {"known_limit": "Where our DFT code holds a lanthanide's 4f shell in the core, it uses pslibrary's PAW files with an added f projector. That projector was set by agreement with VASP, so a repeat in VASP isn't wholly independent. "}, "run_times": ["melt and quench of 2 cells with the learned potential PET-MAD, 64 runs (164 atoms): 2,870 to 5,125 s each on 4 vCPUs (AMD EPYC).", "r²SCAN relaxation in our DFT code, 128 runs (164 atoms): 122 to 1,159 s each on 16 vCPUs (AMD EPYC, Intel Xeon).", "HSE06 single point in our DFT code, 4 runs (164 atoms): 461 to 818 s each on 16 vCPUs (AMD EPYC, Intel Xeon)."]}